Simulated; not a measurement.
{"defect": "a vacancy of As", "passivant": "O", "place": "0.7 Å into the GaAs from interface 1, the upper As-terminated (001) face of GaAs under Al₂O₃", "stack": "Al₂O₃ on As-terminated GaAs(001)", "series": ["the passivants of one As vacancy (at As103, a vacancy of As) in a stack of Al₂O₃ on As-terminated GaAs(001), by the passivant"], "model": "The clean cell has 242 atoms and is 11.3 × 11.3 Å in the plane. It repeats 19 Å of GaAs and 12 Å of amorphous Al₂O₃, with no vacuum. The cell is a periodic stack of 19 Å of GaAs(001), at its own r²SCAN lattice in the plane, and 12 Å of amorphous Al₂O₃, of about 3.1 g/cm³. The channel's two faces have 12 As–Al and 4 As–H bonds, and 4 As–As between their own atoms. The film has just enough oxygen to close every shell. The learned potentials NEP89 and PET-MAD melted the film and cooled it over about 110 ps, with restraints that kept the faces' chosen bonds, the layers and a small dipole, and kept it from crystallising. It was chosen from several such quenches for a clean gap and a weak field in the channel, in r²SCAN. r²SCAN made and undid 24 defects in it, to let it settle, and relaxed its atoms and its period. A real interface has many local structures, and this is only one model. Its faces' As was allowed to bond to the film's metal but not to O, which sets a large dipole. Eight As atoms there are threefold. In HSE06 the film's bands, and probably its defects' levels with them, lie 1.0 eV lower against the channel than on a cation-terminated (001) face, and the barrier for electrons is 0.4 eV in place of 1.4. Measured barriers are nearer the latter.", "method": "Plane-wave PAW DFT in our DFT code, with waves that fade out about a cutoff of 510 eV and end at 561, the one k-point (¼, ¼, ¼) and 0.01 eV of Gaussian smearing. The meta-GGA r²SCAN and the screened hybrid HSE06 each relaxed all the atoms, at a fixed lattice. The learned potential PET-MAD, which knows no charge, relaxed 80 starts of the bare defect and 44 with the passivant, and proposed their forms. Rough neutral single points, and then the relaxed states' orbitals, suggested which charges could be stable with the Fermi level between about -1.6 and 1.5 eV on HSE06's scale below. No charge past ±4 was tried, nor past ±2 in a cell that differs from the clean one only by an O atom or an added H. r²SCAN relaxed the likeliest forms, and any that were built by rule, with the charge +3, +2, +1, 0, −1, −2, −3 or −4 when bare and +1, 0 or −1 with the passivant. In each charge that the bare defect or the passivated one held, it also relaxed any new form among the lowest two that another learned potential found from those forms and 32 or more distortions. For the bare and the passivated defect that search had two rounds, whose starts and forms are counted together, repeats included. The second had more and other distortions, and handed up to twice as many forms to r²SCAN. HSE06 relaxed the lowest of them, and further starts. Each charge's lowest state was then solved again with a free spin and a search for lower electronic states. A charge counts only if it stays at the defect, and its periodic images are removed by this study's own solution of Komsa and Pasquarello's model for layered dielectrics. The single points are only of the charges that HSE06 holds. So small a cell can't show a shallow level. A layer's band edges are calculated apart, in the same functional on a k-mesh, and lined up by the potential at its inner atoms. They are the bulk material's, and lack a thin layer's confinement, though a monolayer's are those of the lone sheet. A crystal's have r²SCAN's shift from spin–orbit coupling, which nothing else has, and a glass's lie in the tails of its bands. No energy has vibrations or temperature.", "known_errors": "Against 10 measured activation energies of H₂'s reaction with dangling bonds and of the H's loss, with zero-point terms, HSE06 was 0.35 eV off on average (16% of their size). That missed our marks, but beat predicting no change between like cases. The others' mean misses were: HISS 0.36 eV (17%), r²SCAN 0.39 eV (18%). At the Si and Ge of a channel, its barriers counted from H₂ in the gas were on average 0.33 eV too low (21%), and its energies to free an H atom 0.48 eV too high (18%). Some of the measured barriers count from H₂ dissolved in the oxide, which could move that first error by 0.1 eV (6%) either way. Those are all in Si, SiGe, SiC or SiO₂, and no other material's, passivant's or step's energy was checked. r²SCAN's anharmonic X–H stretches were on average 2.6% from 12 measured ones, some of them on free surfaces. That failed our check, as it did no better between like cases than predicting no change. Against 10 measured levels of dangling bonds at Si and SiC under SiO₂, HSE06 was 0.58 eV off on average (28% of the gap). That failed our check, as it did no better between like cases than predicting no change. On Si its +1/0 levels were on average 0.31 eV too low (28%), and its 0/−1 levels 0.13 eV too high (12%). On SiC those of a C adatom over a second-layer C, which may not be the measured centre, were 2.01 eV too high (62%). Against 46 measured levels of main-group defects in bulk crystals, placed in the middle of such stacks' channels, HSE06 gave a value for 43, and was 0.13 eV off on average (7% of the gap). That missed our marks, but beat predicting no change between like cases. Against 24 measured levels of transition metals placed likewise, HSE06 was 0.18 eV off on average (13% of the gap). That passed our check. Against 9 measured levels in insulators, which are less surely assigned, HSE06 gave a value for 7, and was 0.54 eV off on average (8% of the insulator's calculated gap), mostly too low. That missed our marks, but beat predicting no change between like cases. Against 36 measured valence offsets at insulators, HSE06 was 0.73 eV off on average (36% of their size), mostly too low. That missed our marks, but beat predicting no change between like cases. HSE06's isotropic hyperfine couplings were a median of 22% from 9 measured ones. That missed our marks, but beat predicting no change between like cases. This stack's HSE06 barrier for holes from GaAs into amorphous Al₂O₃, as a mean over its interfaces, is 1.01 eV (36%) over the median of 3 laboratories' measurements, which span 0.7 eV. This stack's HSE06 barrier for electrons from the valence edge of GaAs into amorphous Al₂O₃, as a mean over its interfaces, is 1.87 eV (54%) under the median of 2 laboratories' measurements. A 4×4 k-mesh moved r²SCAN's formation energies of seven defects by up to 0.03 eV (about 1%) in a stack on Si that is 12 Å wide, and a Si vacancy's by 0.18 eV (about 5%) in one of 11 Å. The search for forms had one round unless the method says two, and it can miss a lower one, above all in a glass. After one round, a harder search put some charge over 0.1 eV lower in r²SCAN in 18 of 70 random defects, by 0.55 eV on average (19% of those formation energies) and up to 1.3. After two, a third round did so in 8 of 50 others, by 0.47 eV on average (23% of those formation energies) and up to 1.0. A state with fewer than two unpaired electrons had our DFT code's light search for lower electronic states, and its standard one lowered none of 180 such states. In 139 defects, VASP's r²SCAN levels on the same structures differed by 0.02 eV on average (0.8% of the first layer's HSE06 gap). In 73 cases drawn at random, a wider search from another seed found a passivated form over 0.1 eV lower in r²SCAN for 21, by up to 3.44 eV (74% of its binding energy). In 69 cases, VASP's r²SCAN binding energy on the same structures differed by 0.03 eV on average (0.5%).", "notes": ["Bare: In HSE06's charge +1, 0 and −1 a neighbouring Ga has moved into the vacant site and left its own, which makes another defect. So a level between such a charge and another joins two different defects.", "Bare: In HSE06 these atoms have left their sites in the clean stack, by up to 2.4 Å: in charge +1, 0 and −1, As98. The energies and levels of such a charge include that rearrangement.", "Bare: In charge +1 the atoms ended in different forms in HSE06 and r²SCAN, so part of their difference is one of structure.", "Bare: At a level outside the gap of GaAs, one of the two charges would in time give its carrier to those bands. It stays at the defect here, since this thin cell's gap is wider or its own atoms hold it.", "Bare: In r²SCAN charge +1 has another spin than in HSE06.", "With the passivant: The defect may have further levels in its own layer's wider gap, since a charge whose orbital lies in the bands of GaAs can't be kept on it here.", "With the passivant: A level within about 1 eV of an edge of amorphous Al₂O₃ may be that of a carrier which the glass traps by itself, beside the defect."], "conventions": "Edges, levels and orbitals count from each functional's own valence edge of GaAs, where that layer comes nearest to the bare defect. A built-in field makes that edge vary with depth, which moves any energy that changes the charge. A binding energy is what it takes to remove the passivant, and a reaction energy is negative where passivation gives energy off. An energy at an edge or at mid-gap has the Fermi level there in GaAs, and each defect in its lowest held charge. Atoms keep their numbers in the clean stack, added ones follow those, and z runs across the layers. Each near atom is at its periodic image nearest the defect, so a bond may cross the cell's edge. An IAO charge is an atom's charge in our DFT code's intrinsic atomic orbitals.", "band_edges_eV": {"HSE06": {"GaAs": {"valence": 0.0, "conduction": 1.25}, "amorphous Al₂O₃": {"valence": -3.98, "conduction": 1.46}}, "HISS": {"GaAs": {"valence": 0.0, "conduction": 1.62}, "amorphous Al₂O₃": {"valence": -4.58, "conduction": 1.93}}, "TASK": {"GaAs": {"valence": 0.0, "conduction": 1.56}, "amorphous Al₂O₃": {"valence": -3.7}}, "r²SCAN": {"GaAs": {"valence": 0.0, "conduction": 0.85}, "amorphous Al₂O₃": {"valence": -3.34, "conduction": 1.03}}, "G₀W₀ from HSE06, in the bulk crystal, on HSE06's scale, with no like correction to the defect's levels": {"known_error": "G₀W₀'s edges aren't shown to be better than the hybrids'. It has no vertex terms or vibrations, its gap of Si is 1.41 eV, or 26% over the 1.12 measured at room temperature, and a start from r²SCAN made seven crystals' gaps 6 to 15% narrower.", "GaAs": {"valence": -0.58, "conduction": 0.91}}}, "binding_energy_eV": {"against a free O atom": {"with both in charge +1": {"HSE06": 8.36, "HISS": 8.54, "r²SCAN": 8.53}, "with both in charge 0": {"HSE06": 7.51, "HISS": 7.64, "r²SCAN": 7.78}, "with both in charge −1": {"HSE06": 7.59, "HISS": 7.7, "r²SCAN": 7.83}, "at the valence edge": {"HSE06": 8.35, "HISS": 8.54, "r²SCAN": 8.31}, "at mid-gap": {"HSE06": 7.59, "HISS": 7.7, "r²SCAN": 7.83}, "at the conduction edge": {"HSE06": 7.59, "HISS": 7.7, "r²SCAN": 7.83}}}, "effect on the gap of GaAs": {"bare, it has a deep level in the gap; with the passivant, it has a deep level in the gap": ["HSE06", "HISS", "TASK", "r²SCAN"]}, "lowest_held_charges_as_the_Fermi_level_rises_through_that_gap": {"bare": {"HSE06": ["0", "−1"], "HISS": ["+1", "0", "−1"], "r²SCAN": ["0", "−1"]}, "passivated": {"HSE06": ["+1", "−1"], "HISS": ["+1", "−1"], "TASK": ["+1", "−1"], "r²SCAN": ["+1", "−1"]}}, "charge_transition_levels_eV": {"bare": {"0/−1": {"HSE06": 0.37, "HISS": 0.53, "TASK": 0.1, "r²SCAN": 0.16}}, "passivated": {"+1/0, which are never the lowest together in HSE06": {"HSE06": 0.84, "HISS": 1.1, "TASK": 0.61, "r²SCAN": 0.53}, "+1/−1": {"HSE06": 0.56, "HISS": 0.78, "TASK": 0.38, "r²SCAN": 0.32}, "0/−1, which are never the lowest together in HSE06": {"HSE06": 0.29, "HISS": 0.47, "TASK": 0.15, "r²SCAN": 0.11}}}, "agreement_of_the_functionals": {"spread_of_the_binding_energy_at_mid-gap": "0.24 eV, or 3% of HSE06's binding energy", "all_give_the_reaction_with_the_elements_one_sign": true}, "bare_at_mid-gap_in_HSE06": [{"charge": "−1", "net_spin_moment_mu_B": 0, "atoms": [{"atom": "Al192", "bonds_angstrom": {"O218": 1.789, "O164": 1.897, "O189": 1.981, "Ga95": 2.444}, "bond_angles_degrees": [82.2, 101.4, 110.5, 113.2, 116.5, 127.9], "iao_charge": 0.98, "iao_charge_in_the_clean_stack": 1.11}, {"atom": "Al213", "bonds_angstrom": {"O168": 1.789, "O126": 1.883, "As102": 2.479, "Ga95": 2.48}, "bond_angles_degrees": [81.9, 100.1, 102.3, 112.8, 121.1, 128.0], "iao_charge": 0.74, "iao_charge_in_the_clean_stack": 0.83}, {"atom": "Ga96", "bonds_angstrom": {"Ga95": 2.426, "As104": 2.465, "As87": 2.525, "As88": 2.531}, "bond_angles_degrees": [90.4, 104.3, 108.1, 108.7, 115.4, 126.0], "iao_charge": 0.04, "iao_charge_in_the_clean_stack": 0.12}, {"atom": "Ga95", "bonds_angstrom": {"Ga96": 2.426, "Al192": 2.444, "As98": 2.476, "Al213": 2.48}, "bond_angles_degrees": [85.5, 100.5, 107.0, 114.7, 119.4, 120.3], "iao_charge": -0.53, "iao_charge_in_the_clean_stack": 0.09}, {"atom": "As84", "bonds_angstrom": {"As98": 2.473, "Ga76": 2.475, "Ga79": 2.49, "Ga92": 2.513}, "bond_angles_degrees": [105.4, 106.1, 106.4, 108.6, 112.9, 116.7], "iao_charge": 0.0, "iao_charge_in_the_clean_stack": -0.09}, {"atom": "As85", "bonds_angstrom": {"Ga77": 2.464, "Ga80": 2.478, "As98": 2.479, "Ga94": 2.581}, "bond_angles_degrees": [105.6, 106.6, 108.7, 109.5, 111.8, 114.7], "iao_charge": 0.0, "iao_charge_in_the_clean_stack": -0.09}, {"atom": "Ga90", "bonds_angstrom": {"As82": 2.393, "As97": 2.407, "As81": 2.414}, "bond_angles_degrees": [108.7, 115.8, 131.0], "iao_charge": 0.22, "iao_charge_in_the_clean_stack": 0.07}, {"atom": "As98", "bonds_angstrom": {"As84": 2.473, "Ga95": 2.476, "As85": 2.479}, "bond_angles_degrees": [102.1, 102.4, 106.0], "iao_charge": -0.01, "iao_charge_in_the_clean_stack": -0.16}], "distances_across_the_defect_angstrom": {"Ga96–Ga95": 2.43, "Al192–Ga95": 2.44, "Al213–Ga95": 2.48, "Al192–Al213": 3.34, "Al213–Ga96": 3.77, "Al192–Ga96": 4.1}, "new_bonds_angstrom": {"As84–As98": 2.47, "As85–As98": 2.48, "Ga95–Ga96": 2.43, "Ga95–Al192": 2.44, "Ga95–Al213": 2.48}, "broken_bonds_angstrom": {"As84–Ga95": 3.86, "As85–Ga95": 3.85, "Ga90–As98": 4.24, "As98–As99": 4.55, "Al180–O194": 2.63, "O215–Al223": 2.64}, "largest_move_of_a_host_atom_angstrom": {"within 5 Å": 2.42, "beyond": 0.88}, "localised_orbitals": [{"eV": -0.12, "spin": "both", "filling": 1.0, "share_on_the_near_atoms": 0.68, "largest_shares": {"As104": 0.14, "Ga95": 0.14, "Ga96": 0.1, "As98": 0.08}}, {"eV": 0.17, "spin": "both", "filling": 1.0, "share_on_the_near_atoms": 0.8, "largest_shares": {"Ga95": 0.22, "Al213": 0.15, "As102": 0.15, "Al192": 0.07}}], "included_correction_for_periodic_images_eV": 0.04}], "passivated_in_HSE06": [{"charge": "+1", "net_spin_moment_mu_B": 0, "atoms": [{"atom": "O243", "bonds_angstrom": {"Al192": 1.703, "Al213": 1.733}, "bond_angles_degrees": [116.9], "iao_charge": -0.95}], "new_bonds_angstrom": {"Al192–O243": 1.7, "Al213–O243": 1.73}, "largest_move_of_a_host_atom_angstrom": {"within 5 Å": 0.57, "beyond": 0.16}, "included_correction_for_periodic_images_eV": 0.0}, {"charge": "0", "net_spin_moment_mu_B": 1, "atoms": [{"atom": "O243", "bonds_angstrom": {"Al213": 1.717, "Al192": 1.718}, "bond_angles_degrees": [106.7], "iao_charge": -0.95}, {"atom": "Ga96", "bonds_angstrom": {"As104": 2.423, "As88": 2.489, "As87": 2.584}, "bond_angles_degrees": [90.7, 103.7, 127.2], "iao_charge": 0.05, "iao_charge_in_the_clean_stack": 0.12}, {"atom": "O126", "bonds_angstrom": {"Al234": 1.726, "Al192": 1.851, "Al152": 1.982}, "bond_angles_degrees": [114.6, 115.2, 129.6], "iao_charge": -0.9, "iao_charge_in_the_clean_stack": -0.9}, {"atom": "Al213", "bonds_angstrom": {"O243": 1.717, "O168": 1.793, "As102": 2.446}, "bond_angles_degrees": [96.3, 104.1, 128.8], "iao_charge": 0.91, "iao_charge_in_the_clean_stack": 0.83}, {"atom": "O189", "bonds_angstrom": {"Al119": 1.69, "Al242": 1.708}, "bond_angles_degrees": [122.6], "iao_charge": -0.94, "iao_charge_in_the_clean_stack": -0.9}, {"atom": "Al192", "bonds_angstrom": {"O243": 1.718, "O218": 1.779, "O164": 1.847, "O126": 1.851}, "bond_angles_degrees": [104.1, 106.8, 106.9, 110.0, 112.3, 116.0], "iao_charge": 1.37, "iao_charge_in_the_clean_stack": 1.11}], "new_bonds_angstrom": {"O126–Al192": 1.85, "Al192–O243": 1.72, "Al213–O243": 1.72}, "broken_bonds_angstrom": {"O126–Al213": 3.08, "O189–Al192": 3.36}, "largest_move_of_a_host_atom_angstrom": {"within 5 Å": 1.33, "beyond": 0.25}, "hirshfeld_spins": {"Ga96": 0.28, "Al213": 0.17, "As104": 0.12, "As88": 0.09}, "hyperfine_couplings_MHz": [{"atom": "Ga96", "isotope": "Ga-69", "isotropic": 323.5, "principal_values": [242.7, 253.8, 474.0]}, {"atom": "Al213", "isotope": "Al-27", "isotropic": 108.9, "principal_values": [92.2, 94.3, 140.3]}, {"atom": "As88", "isotope": "As-75", "isotropic": 67.1, "principal_values": [34.3, 37.8, 129.2]}, {"atom": "As104", "isotope": "As-75", "isotropic": -35.0, "principal_values": [-85.4, -83.0, 63.4]}], "localised_orbitals": [{"eV": 0.76, "spin": "down", "filling": 0.0, "share_on_the_near_atoms": 0.52, "largest_shares": {"Ga96": 0.26, "Al213": 0.14, "As104": 0.11, "As88": 0.08}}], "included_correction_for_periodic_images_eV": -0.04}, {"charge": "−1", "net_spin_moment_mu_B": 0, "atoms": [{"atom": "O243", "bonds_angstrom": {"Al192": 1.703, "Al213": 1.734}, "bond_angles_degrees": [106.5], "iao_charge": -0.97}, {"atom": "O126", "bonds_angstrom": {"Al234": 1.72, "Al192": 1.844, "Al152": 1.965}, "bond_angles_degrees": [113.3, 116.3, 128.3], "iao_charge": -0.9, "iao_charge_in_the_clean_stack": -0.9}, {"atom": "Al213", "bonds_angstrom": {"O243": 1.734, "O168": 1.838, "As102": 2.503, "Ga96": 2.563}, "bond_angles_degrees": [91.2, 102.0, 102.7, 117.5, 119.8, 122.6], "iao_charge": 0.81, "iao_charge_in_the_clean_stack": 0.83}, {"atom": "O189", "bonds_angstrom": {"Al119": 1.691, "Al242": 1.712}, "bond_angles_degrees": [122.7], "iao_charge": -0.94, "iao_charge_in_the_clean_stack": -0.9}, {"atom": "Al192", "bonds_angstrom": {"O243": 1.703, "O218": 1.787, "O126": 1.844, "O164": 1.855}, "bond_angles_degrees": [103.9, 107.0, 107.2, 107.3, 110.6, 119.9], "iao_charge": 1.35, "iao_charge_in_the_clean_stack": 1.11}], "new_bonds_angstrom": {"Ga96–Al213": 2.56, "O126–Al192": 1.84, "Al192–O243": 1.7, "Al213–O243": 1.73}, "broken_bonds_angstrom": {"O126–Al213": 3.21, "O189–Al192": 3.4}, "largest_move_of_a_host_atom_angstrom": {"within 5 Å": 1.37, "beyond": 0.3}, "included_correction_for_periodic_images_eV": 0.04, "near_atoms_angstrom": {"O243": [-0.11, -0.15, 0.04], "Al213": [-0.16, -0.38], "Al192": [-0.19, 0.05, 1.72], "O168": [2.37, -0.01, 1.27], "O126": [0.61, -1.47, 2.39], "O218": [0.6, 1.45, 2.49], "O164": [-1.98, -0.04, 2.2], "Ga96": [1.77, -1.98], "Ga95": [-1.79, -1.08, -2.64], "As102": [2.83, -2.28, -0.86], "Al230": [2.44, 1.3, 2.55], "Al152": [2.57, -1.34, 2.48], "Al234": [-0.05, -3.05, 2.55], "As98": [-3.39, -1.82, -1.0], "O189": [-2.25, 2.75, 1.9], "O112": [-1.8, -2.95, 2.09], "Al119": [-3.1, 1.35, 2.32], "Al242": [-2.99, 4.11, 1.18]}}], "higher_forms_with_the_passivant": {"charge +1": {"r²SCAN": [{"eV_higher": 0.33, "net_spin_moment_mu_B": 0, "new_bonds_angstrom": {"O126–Al192": 1.87, "Al192–O243": 1.74, "Al213–O243": 1.7}, "broken_bonds_angstrom": {"O126–Al213": 2.72, "O189–Al192": 3.33}}]}, "charge 0": {"HSE06": [{"eV_higher": 0.14, "net_spin_moment_mu_B": 1, "new_bonds_angstrom": {"Al192–O243": 1.7, "Al213–O243": 1.73}}], "r²SCAN": [{"eV_higher": 0.17, "net_spin_moment_mu_B": 1, "new_bonds_angstrom": {"Al192–O243": 1.7, "Al213–O243": 1.73}}]}, "charge −1": {"r²SCAN": [{"eV_higher": 0.94, "net_spin_moment_mu_B": 0, "new_bonds_angstrom": {"Al192–O243": 1.69, "Al213–O243": 1.72}}, {"eV_higher": 0.98, "net_spin_moment_mu_B": 0, "new_bonds_angstrom": {"Ga96–Al213": 2.58, "Al192–O243": 1.68, "Al213–O243": 1.75}, "broken_bonds_angstrom": {"O126–Al213": 2.9}}]}}, "run_times": ["r²SCAN relaxation in our DFT code, 64 runs (241 to 242 atoms): 143 to 1,394 s each on 16 vCPUs (AMD EPYC, AMD EPYC 9755, Intel Xeon, Intel Xeon 6975P-C, Intel Xeon Platinum 8488C).", "search of the defect's forms with the learned potential PET-MAD, 4 runs (241 to 242 atoms): 196 to 513 s each on 16 vCPUs (AMD EPYC, Intel Xeon).", "r²SCAN single point with a search for lower states in our DFT code, 6 runs (241 to 242 atoms): 100 to 472 s each on 32 vCPUs (AMD EPYC, Intel Xeon).", "r²SCAN rough single points on the proposed forms in our DFT code, 11 runs (241 to 242 atoms): 56 to 379 s each on 16 vCPUs (AMD EPYC, AMD EPYC 9755, Intel Xeon, Intel Xeon 6975P-C).", "relaxations with a learned potential, and not DFT, 16 runs (241 to 242 atoms): 3 to 19 s each on one shared H100.", "HSE06 relaxation in our DFT code (242 atoms): 32 s on one H200.", "HSE06 single point with a search for lower states in our DFT code (242 atoms): 48 s on one H200.", "HSE06 relaxation in our DFT code, 7 runs (241 atoms): 318 to 1,203 s each on 32 vCPUs (AMD EPYC, AMD EPYC 9755, Intel Xeon).", "HSE06 single point with a search for lower states in our DFT code, 4 runs (241 atoms): 1,058 to 1,592 s each on 32 vCPUs (AMD EPYC, Intel Xeon).", "HISS single point with a search for lower states in our DFT code, 4 runs (241 atoms): 974 to 1,603 s each on 32 vCPUs (AMD EPYC, Intel Xeon).", "HISS single point with a search for lower states in our DFT code (242 atoms): 74 s on one H200.", "TASK single point with a search for lower states in our DFT code, 5 runs (241 to 242 atoms): 99 to 322 s each on 32 vCPUs (AMD EPYC, Intel Xeon).", "r²SCAN relaxation in our DFT code, 11 runs (242 atoms): 13 to 25 s each on one H100.", "r²SCAN single point with a search for lower states in our DFT code, 3 runs (242 atoms): 14 to 17 s each on one H100.", "HSE06 relaxation in our DFT code, 4 runs (242 atoms): 20 to 35 s each on one H100.", "HSE06 single point with a search for lower states in our DFT code, 3 runs (242 atoms): 46 to 50 s each on one H100.", "HISS single point with a search for lower states in our DFT code, 3 runs (242 atoms): 62 to 65 s each on one H100.", "TASK single point with a search for lower states in our DFT code, 3 runs (242 atoms): 14 to 18 s each on one H100."]}